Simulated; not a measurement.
{"formula": "K2SO3", "space_group": "P-3m1", "property": "phonon spectrum", "method": {"name": "harmonic phonons by finite displacements in r²SCAN", "program": "The DFT code for the forces and phonopy 4.13 for the interpolation, with our own scripts for the force constants and sums", "known_error": "In our tests of r²SCAN on insulators without moments, the highest optical frequency at Γ, without any longitudinal shift, was typically 1.3% from the measured one (91 crystals) and the entropy at 298 K 1.2% (62), with nine in ten within about 6 and 4%, but one soft polar mode was 30% too low."}, "notes": ["The force constants are from frozen waves at 4 distinct wavevectors, on a superlattice that is at least 11 Å across.", "The LO–TO splitting is from Born charges and ε∞ found by perturbation theory with r²SCAN.", "The optical frequencies at Γ are without the shift of the longitudinal modes.", "The sums over the modes are given whether or not the crystal survives to each temperature, and leave out anharmonicity and thermal expansion.", "An instability between the calculated wavevectors could be missed, as could a weak one to a uniform strain.", "The Debye temperature is that of a Debye spectrum with the same mean frequency, and can lie far from the usual one, which rests on the sound waves.", "The dispersion's lines are in the reciprocal axes of the conventional cell, and run from Γ up to the wave that doubles the primitive cell. A point with * is interpolated, which is least sure for the lowest branches, and can make a real mode imaginary. At ζ = 0 the longitudinal modes have their shift for that direction.", "The remaining notes are on the crystal's structure and ground state.", "The gap in r²SCAN is typically 20 to 30% too narrow, by our tests."], "caution": "Some of these results are doubtful; see the notes after them.", "values": {"has_imaginary_modes": null, "highest_frequency_cm-1": 1024, "optical_frequencies_at_gamma_cm-1": [24, 50, 71, 71, 95, 95, 99, 103, 108, 108, 110, 110, 132, 132, 158, 158, 162, 170, 193, 193, 205, 471, 471, 473, 473, 619, 627, 946, 946, 950, 950, 964, 975], "highest_longitudinal_frequency_at_gamma_cm-1": 1024, "frequencies_at_zone_boundary_cm-1": {"A": [31, 36, 36, 45, 45, 46, 80, 92, 103, 103, 105, 105, 122, 122, 126, 130, 130, 130, 153, 153, 194, 194, 204, 238, 469, 469, 475, 475, 627, 630, 947, 947, 949, 949, 975, 982], "L": [32, 64, 75, 77, 77, 81, 89, 89, 94, 99, 104, 107, 124, 127, 130, 139, 146, 146, 151, 157, 187, 192, 196, 209, 468, 475, 477, 478, 622, 625, 946, 950, 963, 964, 982, 998], "M": [47, 48, 68, 74, 76, 80, 82, 85, 91, 107, 107, 109, 112, 113, 135, 137, 152, 152, 153, 164, 174, 193, 195, 213, 470, 474, 478, 480, 621, 624, 944, 952, 957, 964, 972, 1023]}, "dispersion_cm-1": {"(ζ, 0, 0)": {"ζ = 0": [0, 0, 0, 24, 50, 71, 74, 95, 95, 99, 103, 108, 108, 110, 130, 132, 132, 158, 162, 170, 174, 193, 205, 230, 471, 473, 473, 475, 619, 627, 946, 946, 950, 964, 975, 1024], "ζ = 1/4*": [28, 37, 47, 65, 72, 72, 79, 91, 95, 98, 105, 107, 109, 111, 126, 135, 136, 157, 161, 170, 173, 194, 206, 216, 470, 474, 476, 477, 619, 626, 945, 951, 951, 966, 972, 1023], "ζ = 1/2": [47, 48, 68, 74, 76, 80, 82, 85, 91, 107, 107, 109, 112, 113, 135, 137, 152, 152, 153, 164, 174, 193, 195, 213, 470, 474, 478, 480, 621, 624, 944, 952, 957, 964, 972, 1023]}, "(ζ, ζ, 0)": {"ζ = 0": [0, 0, 0, 24, 50, 71, 74, 95, 95, 99, 103, 108, 108, 110, 130, 132, 132, 158, 162, 170, 174, 193, 205, 230, 471, 473, 473, 475, 619, 627, 946, 946, 950, 964, 975, 1024], "ζ = 1/3*": [46, 68, 68, 76, 76, 84, 84, 92, 96, 96, 96, 109, 124, 124, 137, 139, 139, 154, 154, 159, 173, 194, 194, 211, 467, 472, 482, 482, 622, 622, 951, 951, 957, 968, 968, 1018], "ζ = 1/2": [47, 48, 68, 74, 76, 80, 82, 85, 91, 107, 107, 109, 112, 113, 135, 137, 152, 152, 153, 164, 174, 193, 195, 213, 470, 474, 478, 480, 621, 624, 944, 952, 957, 964, 972, 1023]}, "(0, 0, ζ)": {"ζ = 0": [0, 0, 0, 24, 50, 71, 71, 95, 95, 99, 108, 108, 110, 110, 116, 132, 132, 158, 158, 162, 190, 193, 193, 243, 471, 471, 473, 473, 627, 630, 946, 946, 950, 950, 975, 982], "ζ = 1/4*": [21, 21, 27, 47, 48, 59, 59, 99, 101, 101, 106, 106, 115, 115, 119, 132, 132, 147, 156, 156, 193, 193, 198, 241, 470, 470, 474, 474, 627, 630, 946, 946, 949, 949, 975, 982], "ζ = 1/2": [31, 36, 36, 45, 45, 46, 80, 92, 103, 103, 105, 105, 122, 122, 126, 130, 130, 130, 153, 153, 194, 194, 204, 238, 469, 469, 475, 475, 627, 630, 947, 947, 949, 949, 975, 982]}}, "density_of_states": {"bin_width_cm-1": 100, "percent_of_modes": [26, 36, 4, 0, 11, 0, 6, 0, 0, 15, 2]}, "mean_frequency_cm-1": 327, "mean_frequency_by_element_cm-1": {"K": 124, "S": 503, "O": 405}, "debye_temperature_of_the_mean_frequency_K": 628, "widest_gap_cm-1": 314, "branch_groups": [{"branches": 24, "range_cm-1": [0, 243], "kinetic_energy_percent": {"K": 50, "O": 39, "S": 11}}, {"branches": 4, "range_cm-1": [467, 482], "kinetic_energy_percent": {"O": 85, "S": 14}}, {"branches": 2, "range_cm-1": [619, 630], "kinetic_energy_percent": {"O": 66, "S": 34}}, {"branches": 6, "range_cm-1": [944, 1024], "kinetic_energy_percent": {"O": 66, "S": 34}}], "zero_point_energy_meV_per_atom": 60.9, "vibrational_free_energy_meV_per_atom": {"50 K": 60, "100 K": 56, "200 K": 38, "298 K": 12, "600 K": -105, "1000 K": -315}, "vibrational_entropy_J_per_K_mol_atoms": {"50 K": 4.2, "100 K": 11.4, "200 K": 22.0, "298 K": 29.3, "600 K": 44.2, "1000 K": 56.2}, "isochoric_heat_capacity_J_per_K_mol_atoms": {"50 K": 7.5, "100 K": 13.1, "200 K": 17.2, "298 K": 19.5, "600 K": 22.9, "1000 K": 24.1}, "isochoric_specific_heat_at_298_K_J_per_g_K": 0.739, "mean_on_site_force_constant_N_per_m": {"K": 42, "S": 742, "O": 267}, "rms_displacement_along_one_axis_at_298_K_Å": null, "rms_displacement_along_one_axis_at_0_K_Å": null, "rms_displacement_by_axis_at_298_K_Å": null}, "structure": {"cell": {"a": 5.945, "c": 6.953}, "sites": [["K", "1a", 0, 0, 0], ["K", "1b", 0, 0, 0.5], ["K", "2d", "1/3", "2/3", 0.1724], ["S", "2d", "1/3", "2/3", 0.6795], ["O", "6i", 0.1973, 0.8027, 0.7682]], "relaxed_in": "r²SCAN", "starting_structure": "a calculated one from the Materials Project"}, "ground_state": {"method": "r²SCAN", "program": "dft", "energy_above_hull_meV_per_atom": 86, "magnetic_order": "none"}, "notes_on_the_results": {"notes": ["The zone's boundary is listed only where a wave doubles the cell. The softest mode there has 100% of its kinetic energy on O, and moves the atoms mostly perpendicular to c. O moves furthest.", "A mode at Γ or on the zone's boundary is too soft, beside the calculation's noise, to be sure of its frequency or that it's real, so the displacements are unsettled and may be far off, and the sums at 50 to 200 K are less sure than the rest."]}, "run_times": {"this_property": ["r²SCAN single point, 13 runs (12 atoms, 4×4×4 k-mesh): 9 to 18 s each on 4 vCPUs (AMD EPYC), summing to 3.5 min.", "r²SCAN single point, 29 runs (24 atoms, 32 k-points): 6 to 13 s each on 16 vCPUs (AMD EPYC), summing to 4.5 min.", "r²SCAN DFPT permittivity and Born charges with their ground state (12 atoms, 4×4×4 k-mesh, further k-points of its own for the field's response): 10 s on 4 vCPUs (AMD EPYC).", "phonopy, phonon spectrum and thermal properties from given force constants (12 atoms): 6 s on 4 vCPUs (Intel Xeon).", "phonopy, phonon density of states from given force constants (12 atoms): 3 s on 4 vCPUs (Intel Xeon).", "phonopy, phonon dispersion from given force constants (12 atoms): 1 s on 4 vCPUs (Intel Xeon).", "Together these used 87 vCPU-minutes."]}}